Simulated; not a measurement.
{"material": "amorphous LaAlO₃", "defect": "interstitial Na", "method": "These results are calculated by density functional theory, in the hybrid HSE06 unless a key names another functional. The film is modelled by 6 periodic cells, with no surface, which were chosen from 8 for a low energy and a wide gap. First the learned potential PET-MAD-S 1.6 quenched them from the melt at about 60 K/ps, with springs to keep hot anions from pairing. r²SCAN then aged each by keeping whichever of over 100 local disturbances lowered it, and r²SCAN+rVV10 relaxed it to zero stress. Plain r²SCAN then relaxed its atoms once more. Each site is a random hollow of a cell. The film only relaxes about the defect, and isn't melted or annealed with it, so an impurity that was there during growth may be bonded otherwise. The search can move the defect by a bond or more, and to another place at each charge. Our plane-wave PAW DFT code relaxed each charge at fixed volume and spin, first in r²SCAN (500 eV) from distorted starts and from the neighbouring charges' structures, and then in HSE06 (450 eV) from the best of those, at the k-point (¼, ¼, ¼), with Γ too for the band edges. Spin–orbit coupling and zero-point motion are left out. Charged cells have Kumagai and Oba's correction, and vertical levels that of Gake et al., both in our own code, with the film's dielectric constants from perturbation theory in r²SCAN, at Γ in one to three of its cells.", "known_error": "In our tests, mostly on vacancies, H and main-group guests in oxides and nitrides, a site's thermodynamic level in HSE06 moved by 0.05 eV in VASP at the same structures (root mean square), by 0.2 in a cell four times as large, and by 0.2 with 60% more starts, which moved a mean of six sites by 0.1. Most hardly moved, and a few by 1 eV or more. Those starts moved HSE06's vertical levels by 0.4 eV, and formation energies in both HSE06 and r²SCAN by 0.2, apart from two sites in Si₃N₄. Where we compared them, HSE06's gaps of such cells lay from about 1.5 eV under measured ones (SiO₂ and AlN) to about 1 over (Nb₂O₅), so whether a level near an edge is in a real film's gap isn't settled.", "check_against_measurements": "In HSE06, eleven vertical levels in amorphous oxides were 0.9 eV from measured absorption, photoemission and detrapping energies (root mean square), which misses our bar of 0.6, though an absorption also has the attraction that these leave out. The error in a change was 1.2 eV, against 2.1 for predicting none. HSE06's thermodynamic levels in two silicate glasses failed against redox potentials in melts: under 80% of pairs were in order, and changes were worse than predicting none. A melt compensates each charge and these cells don't, and the errors follow the defect's charge, by about 1 eV for each unit.", "definitions": "A level is the Fermi level at which two relaxed charges are equal in energy, whatever barrier lies between them. A vertical level keeps the atoms of its first charge, and has no attraction between electron and hole. Each method's edges are its own highest filled and lowest empty levels of the same cell with nothing added. They can be tail states, and they and the film's own traps can lie on the miscoordinated atoms that a fast quench leaves. U is the level at which a charge gains an electron less that at which it loses one. It is given only at sites where every carrier is on or beside the defect, and the spin on the Na changes in both steps with no bond between anions made or broken, so its mean needn't be the difference of the mean levels. A carrier counts as spread if under about half of it lies in a sphere of 15 atoms' volume. So small a cell can't hold a shallow, hydrogen-like state. A state with no unpaired electron is spin-restricted. Each method has its own state of each charge, which is the lowest that it found, except that one with a spread carrier has to be 0.7 eV lower to count, and one with a carrier trapped elsewhere 0.5 eV. Charges that weren't tried can be lower, as the film itself can trap further carriers. A bond is any contact within 0.45 Å of the covalent radii's sum that no third atom bridges at over 80°. Formation energies have the Fermi level at the method's own valence edge, and exchange atoms with bcc Na. They leave out what the glass itself gained, where undoing the defect shows a gain. If the Na held all the change, its formal valence would be the charge. An atom's spin or share is that in its Voronoi cell.", "charges_tried": ["+1", "0"], "site": "5 of 6", "place_angstrom": [0.69, 3.09, 3.58], "the_host_cells_atoms_by_number_of_bonds_in_r2scan": {"Al": {"4": 17, "5": 4}, "La": {"5": 2, "6": 3, "7": 13, "8": 3}, "O": {"3": 23, "4": 38, "5": 2}}, "structure_before_relaxing_made_from_the_r2scan_host": {"lattice_angstrom": [[12.096, -0.073, 0.108], [-0.079, 11.02, -0.047], [0.104, -0.046, 11.244]], "positions_angstrom": {"Al1": [0.77, 8.32, 5.55], "Al2": [2.89, 8.77, 4.11], "Al3": [4.6, 5.72, 1.09], "Al4": [5.71, 1.34, 2.55], "Al5": [9.34, 0.6, 2.74], "Al6": [5.94, 9.63, 8.11], "Al7": [11.64, 0.06, 6.78], "Al8": [9.26, 5.46, 4.61], "Al9": [7.1, 4.08, 8.03], "Al10": [11.42, 5.72, 6.35], "Al11": [1.93, 6.3, 7.54], "Al12": [6.08, 7.78, 10.46], "Al13": [5.08, 6.49, 6.6], "Al14": [11.59, 6.5, 3.32], "Al15": [3.02, 8.82, 7.15], "Al16": [7.51, 5.33, 10.33], "Al17": [8.92, 10.6, 7.87], "Al18": [7.37, 9.77, 1.69], "Al19": [12.08, 1.27, 9.54], "Al20": [9.85, -0.16, 10.96], "Al21": [2.77, 9.16, 10.23], "La22": [2.31, 1.0, 4.18], "La23": [10.64, 4.57, 9.66], "La24": [2.7, 2.01, 0.45], "La25": [9.86, 9.1, 4.39], "La26": [9.48, 7.28, 0.85], "La27": [8.74, 2.22, 5.39], "La28": [1.43, 6.04, 11.43], "La29": [11.6, 3.18, 2.11], "La30": [7.63, 3.83, 2.19], "La31": [2.76, 5.39, 3.71], "La32": [8.23, 7.25, 7.61], "La33": [3.66, 0.78, 8.26], "La34": [4.22, 4.38, 9.4], "La35": [6.47, 6.92, 3.92], "La36": [6.75, 1.45, 10.27], "La37": [4.19, 9.48, 1.5], "La38": [0.3, 10.07, 1.31], "La39": [5.9, 10.49, 5.09], "La40": [1.32, 3.11, 7.17], "La41": [5.02, 3.24, 5.57], "La42": [11.62, 8.39, 9.1], "O43": [11.49, 2.68, 8.63], "O44": [7.3, 10.29, 7.16], "O45": [4.6, 9.65, 7.0], "O46": [2.32, 9.49, 5.63], "O47": [11.35, 8.01, 2.48], "O48": [9.45, 2.34, 2.91], "O49": [8.75, 7.04, 5.16], "O50": [3.62, 3.14, 7.52], "O51": [7.16, 2.69, 7.01], "O52": [4.24, 8.27, 10.6], "O53": [6.11, 10.66, 2.53], "O54": [11.71, 9.58, 5.78], "O55": [2.76, 3.28, 4.66], "O56": [4.47, 2.16, 10.04], "O57": [4.62, 8.75, 3.91], "O58": [11.27, 0.91, 11.1], "O59": [-0.23, -0.1, 8.42], "O60": [3.54, 6.91, 1.84], "O61": [8.41, 5.06, 8.61], "O62": [12.29, 3.92, 11.41], "O63": [4.32, 0.97, 5.65], "O64": [11.53, 6.98, 5.07], "O65": [2.51, 9.65, 8.6], "O66": [7.77, 4.57, 4.43], "O67": [1.98, 5.44, 9.04], "O68": [6.65, 3.78, 9.73], "O69": [1.1, 1.65, 2.17], "O70": [12.77, 1.2, 6.09], "O71": [11.29, 6.51, 10.73], "O72": [5.56, -0.17, 9.3], "O73": [1.31, 8.35, 10.8], "O74": [10.83, -0.25, 2.89], "O75": [5.66, 6.04, -0.34], "O76": [2.19, 9.79, 2.88], "O77": [5.73, 5.24, 2.34], "O78": [1.04, 5.3, 6.37], "O79": [2.63, 10.62, 0.06], "O80": [8.4, 11.07, 4.15], "O81": [8.85, 0.26, 9.56], "O82": [6.43, 9.0, 0.47], "O83": [10.46, 9.27, 11.1], "O84": [8.1, 8.48, 2.64], "O85": [10.34, 4.51, 5.63], "O86": [10.87, 6.28, 7.9], "O87": [10.03, 5.63, 3.01], "O88": [1.72, 1.71, 9.43], "O89": [9.61, 9.0, 7.96], "O90": [6.29, 7.61, 6.07], "O91": [1.84, 7.41, 4.37], "O92": [8.64, 4.79, 0.24], "O93": [3.54, 7.05, 7.26], "O94": [5.81, 5.16, 7.52], "O95": [4.0, 1.18, 2.36], "O96": [3.38, 4.54, 0.5], "O97": [6.25, 8.08, 8.74], "O98": [9.91, 0.51, 6.69], "O99": [7.94, 7.06, 10.34], "O100": [1.18, 7.84, 7.22], "O101": [4.66, 5.67, 5.09], "O102": [8.62, 0.02, 1.17], "O103": [6.44, 2.14, 1.2], "O104": [12.73, 5.33, 2.68], "O105": [6.43, 2.05, 4.0], "Na106": [0.69, 3.09, 3.58]}}, "gap_in_hse06_ev": 5.19, "gap_in_r2scan_ev": 4.09, "levels": [{"charges": "+1/0", "above_valence_edge_in_hse06_ev": 4.82, "below_conduction_edge_in_hse06_ev": 0.37, "above_valence_edge_in_r2scan_ev": 4.0}], "vertical_levels": [{"from_charge": "0", "to_charge": "+1", "above_valence_edge_in_hse06_ev": 3.5, "below_conduction_edge_in_hse06_ev": 1.69}], "states_in_hse06": [{"charge": "+1", "unpaired_electrons": 0, "lowest_of_the_charges_tried_at_fermi_levels": "below 4.82 eV", "formation_energy_in_r2scan_ev": -2.63, "correction_included_in_hse06_ev": 0.18, "bonds_of_the_added_Na": "O at 2.34, O at 2.38, O at 2.45, O at 2.47, O at 2.48 Å", "unpaired_electrons_tried_in_either_method": [0], "starts": {"HSE06": 1, "r²SCAN": 8}, "largest_force_ev_per_angstrom": 0.031, "relaxed_positions_of_atoms_that_moved_over_0.15_angstrom": {"La23": [10.53, 4.65, 9.57], "La24": [2.8, 1.95, 0.56], "La25": [9.73, 9.19, 4.74], "La28": [1.25, 6.13, 11.45], "La29": [11.51, 2.94, 1.75], "La31": [2.82, 5.37, 3.56], "La38": [0.36, 9.92, 1.33], "La40": [1.31, 3.19, 7.52], "O47": [11.85, 7.58, 2.02], "O54": [11.81, 9.7, 5.75], "O60": [3.68, 7.01, 1.9], "O62": [12.18, 4.08, 11.28], "O64": [11.54, 7.1, 4.97], "O70": [12.71, 1.44, 6.1], "O71": [11.23, 6.58, 10.57], "O74": [10.78, -0.55, 2.94], "O85": [10.46, 4.58, 5.5], "O86": [10.76, 6.34, 7.81], "O87": [9.97, 5.79, 2.95], "O89": [9.63, 9.04, 7.75], "O104": [12.64, 4.97, 2.93], "Na106": [0.31, 3.57, 4.67]}}, {"charge": "0", "unpaired_electrons": 1, "carriers": "on or beside the defect", "lowest_of_the_charges_tried_at_fermi_levels": "above 4.82 eV", "formation_energy_in_r2scan_ev": 1.38, "bonds_of_the_added_Na": "O at 2.38, O at 2.43, O at 2.51, O at 2.52, La at 3.22 Å", "atoms_with_most_spin": [{"atom": "Na106", "spin": 0.31}, {"atom": "La29", "spin": 0.16, "from_the_added_atom_angstrom": 3.2, "bonds": "O at 2.20, O at 2.25, O at 2.42, O at 2.63, O at 2.99, Na at 3.22 Å"}, {"atom": "La27", "spin": 0.1, "from_the_added_atom_angstrom": 4.0, "bonds": "O at 2.32, O at 2.45, O at 2.46, O at 2.62, O at 2.76, O at 2.81, O at 2.88 Å"}], "unpaired_electrons_tried_in_either_method": [1], "starts": {"HSE06": 1, "r²SCAN": 13}, "largest_force_ev_per_angstrom": 0.011, "relaxed_positions_of_atoms_that_moved_over_0.15_angstrom": {"La24": [2.83, 1.95, 0.49], "La29": [11.48, 2.77, 1.81], "La31": [2.9, 5.47, 3.57], "La40": [1.28, 3.15, 7.54], "O43": [11.39, 2.66, 8.76], "O48": [9.3, 2.31, 2.76], "O55": [2.78, 3.33, 4.46], "O69": [1.11, 1.44, 2.01], "O70": [12.98, 1.22, 6.37], "Na106": [0.32, 3.83, 4.62]}}]}